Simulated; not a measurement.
{"formula": "Sr4CaO5", "space_group": "I4/m", "property": "band gap", "method": {"name": "HSE06, without phonons or spin–orbit coupling, but for the values that name the coupling", "program": "dft", "known_error": "In our tests on four oxides of alkali or alkaline-earth metals to which it gave over 4 eV, HSE06 was 1.0 to 1.7 eV narrower than the measured band gap."}, "notes": ["Coordinates of k are in the reciprocal axes of the conventional cell.", "In hindsight, the tests on four oxides probably overstate HSE06's error by about a fifth, since for Li₂O and CaO they set its indirect gap against a measured one that is probably direct. With its direct gaps for those two, HSE06 is about 0.8 to 1.35 eV too narrow."], "values": {"band_gap_eV": 4.88, "gap_type": "indirect", "valence_top_at": "Γ", "conduction_bottom_at": "zone-boundary point k = (0.5, 0.5, 0)", "least_direct_gap_eV": 4.98, "least_direct_gap_at": "zone-boundary point k = (0.5, 0.5, 0)", "band_gap_with_spin_orbit_eV": 4.86}, "structure": {"cell": {"a": 8.044, "c": 5.1}, "sites": [["Sr", "8h", 0.2021, 0.3995, 0], ["Ca", "2a", 0, 0, 0], ["O", "2b", 0, 0, 0.5], ["O", "8h", 0.0952, 0.7103, 0]], "relaxed_in": "r²SCAN", "starting_structure": "a calculated one from the Alexandria database"}, "ground_state": {"method": "r²SCAN", "program": "dft", "energy_above_hull_meV_per_atom": 20, "band_gap_eV": 3.87, "magnetic_order": "none"}, "notes_on_the_results": {"notes": ["The gap with spin–orbit coupling is HSE06's, less the 0.02 eV that the coupling takes from the gap in r²SCAN on this structure."]}, "run_times": {"this_property": ["HSE06 single point with band energies (10 atoms, 45 k-points, bands at 2 k-points): 24 s on 16 vCPUs (Intel Xeon).", "r²SCAN+SOC single point with band energies (10 atoms, 48 k-points, with a search for the band edges): 57 s on 16 vCPUs (Intel Xeon).", "Together these used 22 vCPU-minutes.", "Of these, the runs added for a study of the band edges with spin–orbit coupling used 15 vCPU-minutes."]}}